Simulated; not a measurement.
{"formula": "KMgCl3", "space_group": "P4/mbm", "property": "Seebeck coefficient against doping and temperature", "of": {"carriers": "electrons"}, "method": {"name": "Boltzmann equation at a constant relaxation time, on r²SCAN's bands with spin–orbit coupling", "program": "The DFT code and BoltzTraP2 26.3.1", "known_error": "In our only tests with gaps over 1 eV in r²SCAN, on three oxides and TiCoSb, whose gaps reach 2.2 eV, it fell short of all 14 measured coefficients, typically by a third."}, "notes": ["BoltzTraP2 interpolated the bands from 112 k-points that symmetry leaves distinct, and misses further points near the edges by about 3 meV.", "Each mass is that of one parabolic band with as many electrons and the same conductivity or Seebeck coefficient.", "The values without an axis are for grains of all orientations side by side.", "While one sign of carrier conducts, the coefficient depends on how the relaxation time changes with energy, and not on its length. The second set of values has scattering in proportion to the density of states, which in doped crystals missed measurements by more, nearly always falling short, and sometimes had the wrong sign.", "The highest power factor is sought among the dopings of 10¹⁷ to 10²¹ per cm³ that give the coefficient the carriers' own sign, and leave the Fermi level within 0.5 eV of the gap.", "Doping only moves the Fermi level in the static crystal's bands, which is crude at 10²¹ per cm³. Phonon drag and polarons are left out, and whether the crystal can be so doped or so heated isn't calculated.", "The remaining notes are on the crystal's structure and ground state.", "The gap of a halide in r²SCAN is typically 25 to 35% too narrow, by our tests."], "caution": "Some of these results are doubtful; see the notes after them.", "structure": {"cell": {"a": 6.912, "c": 5.058}, "sites": [["K", "2c", 0, 0.5, 0.5], ["Mg", "2a", 0, 0, 0], ["Cl", "2b", 0, 0, 0.5], ["Cl", "4g", 0.2006, 0.7006, 0]], "relaxed_in": "r²SCAN", "starting_structure": "a calculated one from the Materials Cloud three-dimensional crystals database, as copied in the data set Massive Atomic Diversity"}, "values": {"net_doping_per_cm3": [1e+18, 1e+19, 1e+20, 1e+21], "seebeck_coefficient_microvolt_per_K": {"300 K": [-381, -193, -59, null], "600 K": [-472, -277, -110, null], "900 K": [-526, -330, -150, null]}, "seebeck_coefficient_with_scattering_by_density_of_states_microvolt_per_K": {"300 K": [-332, -151, -36, null], "600 K": [-422, -229, -73, null], "900 K": [-474, -279, -105, null]}, "seebeck_coefficient_by_axis_microvolt_per_K": {"a": {"300 K": [-381, -193, -58, null], "600 K": [-471, -277, -109, null], "900 K": [-525, -329, -149, null]}, "c": {"300 K": [-382, -193, -59, null], "600 K": [-473, -278, -110, null], "900 K": [-527, -331, -151, null]}}, "conductivity_over_relaxation_time_1e18_per_ohm_m_s": {"300 K": [0.066, 0.65, 6.2, null], "600 K": [0.064, 0.63, 6.0, null], "900 K": [0.061, 0.61, 5.9, null]}, "conductivity_over_relaxation_time_by_axis_1e18_per_ohm_m_s": {"a": {"300 K": [0.063, 0.63, 5.9, null], "600 K": [0.061, 0.61, 5.8, null], "900 K": [0.059, 0.58, 5.6, null]}, "c": {"300 K": [0.071, 0.71, 6.7, null], "600 K": [0.069, 0.69, 6.6, null], "900 K": [0.067, 0.67, 6.4, null]}}, "fermi_level_above_the_conduction_band_bottom_eV": {"300 K": [-0.05, 0.02, 0.18, null], "600 K": [-0.15, -0.03, 0.17, null], "900 K": [-0.28, -0.1, 0.14, null]}, "conductivity_mass_in_electron_masses": {"300 K": [0.43, 0.43, 0.46, null], "600 K": [0.44, 0.44, 0.47, null], "900 K": [0.46, 0.46, 0.48, null]}, "seebeck_mass_in_electron_masses": {"300 K": [0.42, 0.42, 0.43, null], "600 K": [0.42, 0.42, 0.43, null], "900 K": [0.43, 0.43, 0.44, null]}, "highest_power_factor_over_relaxation_time_1e10_W_per_m_K2_s": {"300 K": 2.7, "600 K": 7.4, "900 K": 13}, "doping_at_that_power_factor_per_cm3": {"300 K": 2e+19, "600 K": 7e+19, "900 K": 1e+20}, "seebeck_coefficient_at_that_power_factor_microvolt_per_K": {"300 K": -131, "600 K": -135, "900 K": -135}, "gap_of_these_bands_eV": 5.44}, "ground_state": {"method": "r²SCAN", "program": "dft", "energy_above_hull_meV_per_atom": 13, "magnetic_order": "none"}, "notes_on_the_results": {"notes": ["The bands have a gap of 5.44 eV, against a gap of 5.46 eV without spin–orbit coupling.", "Within 0.3 eV of their bottom, the conduction bands have minima at Γ (one valley).", "A null Seebeck coefficient at one doping is where the Fermi level would lie over 0.5 eV beyond the gap, which wasn't calculated.", "The remaining notes are on the crystal's structure and ground state.", "The crystal lies 13 meV per atom above another structure of this formula, one from Alexandria in space group Pnma."]}, "run_times": {"this_property": ["r²SCAN+SOC single point with band energies, 3 runs (10 atoms, 48 k-points): from 7 s (bands at 19 k-points) to 14 s (bands at 106 k-points) on 16 vCPUs (AMD EPYC), summing to 30 s.", "BoltzTraP2, band interpolation and Boltzmann transport (10 atoms, 13 bands, 112 irreducible k-points): 4 s on 4 vCPUs (AMD EPYC).", "BoltzTraP2, band interpolation and search for valleys (10 atoms, 13 bands, 112 irreducible k-points): 2 s on 4 vCPUs (AMD EPYC).", "Together these used 8.4 vCPU-minutes."]}}